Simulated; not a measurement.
{"material": "amorphous SiO₂/largely crystalline HfO₂ with an oxide layer of 50% Ag and 50% Mg", "family": "dipole layers between amorphous silica and largely crystalline hafnia", "design": {"dopant": "Mg", "codopant": "Ag", "share": 50}, "added_cations_1e14_per_cm2": {"Ag": 3.63, "Mg": 3.63}, "method": "Learned potentials made this structure. NEP89 quenched the two films, and PET-MAD relaxed them, and then, with every mass set to 25 u, melted the middle of the stack at 5000 K, held it at 3200 K for 4.5 ps, cooled it to 1400 K in 9 ps and then to 100 K, and relaxed it. r²SCAN at 500 eV (PAW, Γ point, dipole correction) then relaxed it for up to 12 steps, towards 0.12 eV/Å. Atoms tagged 0 stayed where the potentials put them, and those tagged 2 moved as one body. The undoped stacks' and crystalline oxides' values were calculated beforehand in the DFT code, with the same PAW files. A threshold shift is the vacuum step of a blank, which is the same stack with a layer of HfO₂, less this stack's.", "check_against_measurements": "This method missed its check: for six elements, differences between mean shifts were 0.32 V off, where 0.25 was allowed and predicting no change gives 0.44. That supports a large change's direction, and not its size. The other quantities are unchecked. No measured shift was compared for Ag.", "limits": "There is no silicon channel, gate metal or fixed charge, and the layer was put at the interface by hand. The potentials have no explicit long-range electrostatics. PET-MAD's energies favour large dipoles more than r²SCAN's do, so it probably exaggerates differences between layers. The slab's free faces can set its gap. The melt's height is fixed by an assumed volume for each oxide, which the added thickness mostly repeats.", "note": "This is one small glass. Its step scatters from glass to glass by 0.6 to 1.2 V, depending on the layer, so only the mean of many is a prediction. A state's shares are as the DFT code divides it among the atoms, and another division would give other shares.", "zero_of_the_shifts": "The blank only adds HfO₂ to HfO₂, which should shift nothing, yet its vacuum step lies 0.26 ± 0.05 V from that of the stack with no layer, for an unknown cause. So the zero of these shifts is unsure by about that much, and those from the blank were mostly more negative than the measured ones.", "threshold_shift_of_all_cells_V": {"mean": -0.776, "standard_error": 0.081, "cells": 123, "mean_from_the_stack_with_no_layer": -0.506}, "r2SCAN": {"vacuum_step_hafnia_less_silica_eV": -0.011, "slab_gap_eV": 2.077, "highest_filled_state_shares": {"O": 0.42, "Si": 0.0, "Hf": 0.04, "Ag": 0.53, "Mg": 0.0}, "lowest_empty_state_shares": {"O": 0.48, "Si": 0.07, "Hf": 0.0, "Ag": 0.43, "Mg": 0.02}, "threshold_shift_V": -1.279, "largest_force_left_eV_per_angstrom": 0.042, "dopants": {"Ag": {"effective_coordination_number": 3.5, "oxygen_bond_angstrom": 2.288, "share_of_its_oxygens_on_Si": 0.67, "share_of_its_oxygens_on_Hf": 0.4}, "Mg": {"effective_coordination_number": 4.14, "oxygen_bond_angstrom": 2.014, "share_of_its_oxygens_on_Si": 0.47, "share_of_its_oxygens_on_Hf": 0.65}}, "Si_O_Si_bridges": 41, "oxygens_on_one_Si": 14, "O_O_bonds": 0}, "structure_from_the_learned_potentials": {"cell_angstrom": [10.5, 10.5, 29.0], "elements": "O Si O Si O O O Si Si Si Si O O O O O O O Si O O O O O O O O Si Si O O O Si Si Si Si O O O O O Si O Si Si O O Si O O O Si Si Si O O Si O O O O O O O O O O Si Si O O Si O O O Hf Hf O O O O Hf Hf O O Hf O O O Hf Hf O Hf O O O O O O Hf Hf Hf O Hf Hf O O O O O O O O O Hf Hf Hf O O O O Hf Hf O O O Hf O O Hf O Hf Hf O Hf O O O O Hf O O O O Ag Mg Mg O Mg Ag O Mg O O Ag O Ag O", "tags": "00011100100010000111001100100010110000110000111000011111110011111011111012211122112222122111112111222211121111111112222122222211112121212212222211111111111111", "positions_angstrom": [[5.39, 8.342, 6.113], [2.246, 3.444, 6.197], [2.34, 6.485, 8.181], [3.866, 7.982, 11.28], [9.077, 5.176, 10.954], [7.49, 6.045, 15.478], [1.194, 2.421, 5.479], [0.856, 8.887, 6.695], [7.806, 4.301, 10.377], [4.861, 2.137, 6.811], [2.404, 6.354, 6.552], [0.125, 1.775, 7.804], [9.854, 9.185, 10.489], [1.341, 10.381, 6.258], [5.27, 7.155, 8.429], [6.27, 3.005, 6.823], [5.158, 4.375, 8.672], [3.154, 3.779, 10.126], [2.054, 1.341, 11.494], [6.019, 6.172, 13.232], [3.773, 2.955, 5.904], [7.704, 4.504, 8.707], [0.48, 9.616, 17.677], [4.002, 4.591, 12.462], [3.962, 6.274, 6.183], [1.108, 8.76, 8.293], [2.578, 8.13, 10.269], [6.443, 4.4, 7.676], [5.823, 9.786, 6.727], [7.312, 9.922, 6.138], [7.648, 0.212, 10.636], [1.628, 7.661, 5.957], [5.287, 5.488, 11.981], [8.153, 1.672, 17.845], [0.986, 2.712, 8.784], [5.941, 8.342, 9.284], [6.418, 5.698, 6.684], [5.719, 9.681, 8.355], [3.402, 0.469, 11.542], [10.04, 9.851, 14.276], [4.353, 1.982, 8.363], [0.433, 1.247, 6.301], [5.031, 0.62, 6.253], [8.786, 10.09, 6.69], [10.427, 0.761, 13.565], [5.088, 8.925, 10.594], [3.544, 8.339, 12.759], [1.553, 7.498, 9.194], [9.752, 8.802, 6.428], [9.444, 0.815, 5.839], [1.853, 4.984, 5.862], [2.689, 4.113, 11.651], [0.117, 5.181, 10.454], [5.997, 6.11, 14.846], [1.166, 0.382, 12.516], [2.142, 2.735, 12.301], [7.891, 1.419, 11.75], [5.351, 2.366, 10.623], [0.121, 3.906, 9.432], [8.699, 10.322, 8.306], [7.507, 8.277, 9.597], [6.467, 4.855, 11.088], [5.016, 4.934, 15.33], [0.337, 6.629, 9.769], [1.501, 1.63, 9.964], [2.088, 3.343, 7.796], [1.357, 5.063, 11.525], [8.53, 9.609, 9.769], [4.544, 3.143, 9.539], [8.053, 2.783, 10.882], [6.626, 1.095, 12.715], [5.295, 6.881, 6.827], [10.452, 7.63, 16.163], [7.687, 0.602, 23.517], [7.359, 9.352, 21.703], [6.988, 7.606, 17.186], [0.716, 3.141, 16.027], [0.641, 7.827, 19.673], [10.128, 0.607, 23.466], [4.83, 9.358, 21.507], [8.827, 0.894, 19.141], [3.585, 5.043, 16.69], [0.997, 4.102, 21.992], [2.436, 4.101, 23.518], [4.877, 7.607, 23.465], [8.833, 5.852, 23.092], [5.604, 9.127, 17.54], [7.687, 4.102, 23.521], [2.11, 2.352, 21.704], [10.476, 2.414, 19.341], [3.964, 8.643, 16.263], [8.509, 8.732, 18.148], [9.492, 5.877, 16.201], [6.045, 0.517, 19.895], [2.437, 0.601, 23.518], [0.664, 5.433, 17.312], [3.743, 0.85, 18.912], [0.825, 0.555, 19.887], [7.359, 2.353, 21.705], [3.582, 5.851, 23.093], [3.582, 9.35, 23.092], [6.247, 4.104, 21.993], [5.71, 5.954, 17.7], [1.441, 7.304, 17.808], [4.77, 9.542, 19.332], [2.109, 9.352, 21.704], [0.827, 4.026, 19.94], [2.83, 6.979, 16.217], [7.805, 8.657, 15.647], [9.836, 4.272, 15.2], [4.126, 3.825, 18.282], [6.106, 4.17, 19.874], [2.447, 3.866, 15.678], [2.999, 6.177, 18.628], [4.747, 5.783, 19.426], [0.996, 0.602, 21.993], [8.833, 2.353, 23.094], [10.128, 4.107, 23.462], [10.082, 2.359, 21.508], [3.232, 10.026, 15.204], [7.688, 7.602, 23.518], [0.997, 7.602, 21.99], [8.832, 9.352, 23.093], [2.437, 7.601, 23.516], [10.081, 9.361, 21.506], [10.08, 5.861, 21.507], [5.069, 2.305, 19.282], [5.486, 7.544, 15.464], [8.289, 5.994, 17.834], [9.479, 9.505, 16.224], [2.109, 5.851, 21.704], [9.893, 9.503, 19.398], [6.246, 7.602, 21.992], [5.644, 7.629, 19.818], [6.246, 0.602, 21.992], [1.054, 2.032, 17.684], [7.36, 5.851, 21.706], [10.128, 7.607, 23.463], [3.04, 8.938, 18.122], [3.582, 2.351, 23.094], [4.832, 2.358, 21.51], [4.877, 4.106, 23.465], [4.878, 0.604, 23.464], [4.83, 5.861, 21.508], [9.57, 8.544, 12.491], [7.163, 4.371, 18.102], [2.858, 9.978, 13.352], [9.26, 1.327, 12.616], [2.006, 0.32, 18.193], [7.033, 10.093, 14.213], [8.984, 3.124, 17.994], [5.352, 0.57, 11.262], [0.502, 1.711, 14.694], [6.631, 2.293, 17.917], [3.086, 10.431, 8.901], [4.547, 6.548, 11.01], [9.717, 5.714, 19.411], [8.562, 0.826, 16.546]]}, "structure_after_r2SCAN": {"cell_angstrom": [10.5, 10.5, 29.0], "elements": "O Si O Si O O O Si Si Si Si O O O O O O O Si O O O O O O O O Si Si O O O Si Si Si Si O O O O O Si O Si Si O O Si O O O Si Si Si O O Si O O O O O O O O O O Si Si O O Si O O O Hf Hf O O O O Hf Hf O O Hf O O O Hf Hf O Hf O O O O O O Hf Hf Hf O Hf Hf O O O O O O O O O Hf Hf Hf O O O O Hf Hf O O O Hf O O Hf O Hf Hf O Hf O O O O Hf O O O O Ag Mg Mg O Mg Ag O Mg O O Ag O Ag O", "tags": "00011100100010000111001100100010110000110000111000011111110011111011111012211122112222122111112111222211121111111112222122222211112121212212222211111111111111", "positions_angstrom": [[5.39, 8.342, 6.113], [2.246, 3.444, 6.197], [2.34, 6.485, 8.181], [3.856, 7.98, 11.266], [9.074, 5.181, 10.949], [7.287, 6.226, 15.484], [1.194, 2.421, 5.479], [0.856, 8.887, 6.695], [7.794, 4.324, 10.379], [4.861, 2.137, 6.811], [2.404, 6.354, 6.552], [0.125, 1.775, 7.804], [9.853, 9.17, 10.495], [1.341, 10.381, 6.258], [5.27, 7.155, 8.429], [6.27, 3.005, 6.823], [5.158, 4.375, 8.672], [3.132, 3.797, 10.107], [2.011, 1.348, 11.507], [5.913, 6.275, 13.222], [3.773, 2.955, 5.904], [7.704, 4.504, 8.707], [0.192, 9.789, 17.711], [4.0, 4.587, 12.445], [3.962, 6.274, 6.183], [1.108, 8.76, 8.293], [2.583, 8.151, 10.243], [6.443, 4.4, 7.676], [5.823, 9.786, 6.727], [7.312, 9.922, 6.138], [7.662, 0.224, 10.63], [1.628, 7.661, 5.957], [5.262, 5.515, 11.976], [7.849, 1.796, 17.871], [0.986, 2.712, 8.784], [5.941, 8.342, 9.284], [6.418, 5.698, 6.684], [5.719, 9.681, 8.355], [3.341, 0.444, 11.521], [9.937, 10.0, 14.337], [4.353, 1.982, 8.363], [0.433, 1.247, 6.301], [5.031, 0.62, 6.253], [8.786, 10.09, 6.69], [10.371, 0.881, 13.604], [5.086, 8.918, 10.593], [3.506, 8.334, 12.737], [1.553, 7.498, 9.194], [9.752, 8.802, 6.428], [9.444, 0.815, 5.839], [1.853, 4.984, 5.862], [2.683, 4.119, 11.642], [0.113, 5.18, 10.454], [5.802, 6.256, 14.842], [1.104, 0.437, 12.553], [2.15, 2.742, 12.291], [7.871, 1.449, 11.726], [5.308, 2.385, 10.637], [0.121, 3.906, 9.432], [8.699, 10.322, 8.306], [7.507, 8.286, 9.591], [6.471, 4.898, 11.106], [4.832, 5.073, 15.313], [0.341, 6.622, 9.76], [1.482, 1.636, 9.967], [2.088, 3.343, 7.796], [1.347, 5.063, 11.528], [8.532, 9.61, 9.774], [4.522, 3.15, 9.534], [8.015, 2.798, 10.838], [6.594, 1.146, 12.674], [5.295, 6.881, 6.827], [10.186, 7.753, 16.219], [7.34, 0.751, 23.554], [7.012, 9.501, 21.74], [6.755, 7.752, 17.189], [0.55, 3.333, 16.048], [0.355, 7.967, 19.688], [9.781, 0.756, 23.503], [4.483, 9.508, 21.544], [8.513, 1.01, 19.163], [3.404, 5.206, 16.692], [0.65, 4.251, 22.029], [2.089, 4.25, 23.556], [4.53, 7.756, 23.502], [8.486, 6.002, 23.129], [5.34, 9.23, 17.59], [7.34, 4.251, 23.558], [1.763, 2.501, 21.742], [10.157, 2.574, 19.37], [3.736, 8.76, 16.304], [8.245, 8.859, 18.156], [9.265, 5.977, 16.24], [5.723, 0.658, 19.928], [2.09, 0.75, 23.555], [0.439, 5.517, 17.321], [3.441, 0.994, 18.935], [0.508, 0.709, 19.918], [7.012, 2.503, 21.742], [3.234, 6.001, 23.13], [3.235, 9.5, 23.129], [5.9, 4.253, 22.031], [5.425, 6.124, 17.711], [1.196, 7.418, 17.85], [4.473, 9.682, 19.368], [1.762, 9.501, 21.741], [0.504, 4.17, 19.974], [2.588, 7.112, 16.233], [7.561, 8.825, 15.65], [9.631, 4.399, 15.198], [3.866, 3.973, 18.278], [5.801, 4.313, 19.903], [2.284, 4.02, 15.66], [2.737, 6.316, 18.647], [4.478, 5.936, 19.462], [0.649, 0.752, 22.03], [8.486, 2.502, 23.131], [9.781, 4.257, 23.5], [9.735, 2.508, 21.545], [3.074, 10.113, 15.174], [7.341, 7.751, 23.555], [0.65, 7.752, 22.027], [8.485, 9.501, 23.13], [2.09, 7.75, 23.554], [9.734, 9.511, 21.544], [9.733, 6.01, 21.544], [4.76, 2.443, 19.309], [5.247, 7.679, 15.442], [8.007, 6.106, 17.838], [9.241, 9.654, 16.26], [1.762, 6.0, 21.741], [9.609, 9.645, 19.429], [5.899, 7.752, 22.03], [5.338, 7.775, 19.871], [5.899, 0.751, 22.029], [0.755, 2.206, 17.708], [7.012, 6.001, 21.743], [9.781, 7.756, 23.5], [2.75, 9.084, 18.132], [3.235, 2.5, 23.131], [4.485, 2.507, 21.547], [4.53, 4.256, 23.502], [4.531, 0.753, 23.502], [4.483, 6.01, 21.546], [9.494, 8.727, 12.54], [6.881, 4.491, 18.149], [2.761, 9.949, 13.335], [9.239, 1.407, 12.585], [1.702, 0.487, 18.231], [6.898, 10.188, 14.179], [8.65, 3.263, 18.052], [5.299, 0.597, 11.285], [0.407, 1.893, 14.686], [6.321, 2.398, 17.942], [3.087, 10.418, 8.958], [4.505, 6.536, 10.971], [9.357, 5.899, 19.463], [8.304, 0.971, 16.565]]}, "run_times": ["melt and quench of 2 cells with the learned potential PET-MAD, 64 runs (158 atoms): 2,712 to 5,168 s each on 4 vCPUs (AMD EPYC, Intel Xeon).", "r²SCAN relaxation, 124 runs (158 atoms): 103 to 993 s each on 16 vCPUs (AMD EPYC, Intel Xeon).", "HSE06 single point, 3 runs (158 atoms): 887 to 1,082 s each on 16 vCPUs (Intel Xeon)."]}